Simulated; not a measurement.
{"case": "Ge in place of Si at the interface of C49-TiSi₂(010) on Si(001)", "method": "The results below are calculated by density functional theory, and not measured. Each follows the name of its functional. The learned potential PET-MAD relaxed 262 starting structures. From its lowest, r²SCAN in our DFT code (PAW, 500 eV, Gaussian smearing of 0.1 eV) relaxed 22 to 0.02 eV/Å on a shifted 3×3 k-mesh, and gave the listed sites' values on 6×6. The slab has a dipole correction. Its two ends are held, at the distance that PET-MAD's relaxation or else the clean cell gave, unless r²SCAN's stress across it was over 0.3 GPa and so reset that. HSE06, also in our DFT code, ran on the whole cell at r²SCAN's structures. Its value is its difference from r²SCAN on 4×4, added to r²SCAN's. Taking that on 3×3 instead moves the energies and shifts that are given by up to 0.01 eV. For 5 of HSE06's sites our DFT code warned that a state with a gap or unpaired electrons might lie lower, which wasn't pursued. Band edges are the bulk crystal's in the same functional, placed in the cell by the potential at its atoms. For the lower density, only each region's lowest site, and any undistorted rival of a distorted one, were relaxed again by r²SCAN in a wider cell, with spin where they had it and values on 3×3. The meshes leave a change of under about 0.03 eV between the densities unresolved. A site has spin only where a moment is given. Nothing has spin–orbit coupling.", "check_against_measurements": "This method failed its check against measurements: r²SCAN missed 14 segregation and partition energies at silicides and germanides by 0.46 eV (root mean square), against 0.28 eV for guessing zero, though nearly all of those rest on one study each and about half weren't at equilibrium. Its shifts at the lowest site missed 22 measured changes in the effective barrier, mostly at unknown densities of dopant, by 0.26 eV, against 0.29 eV for guessing no change, and had the right sign for only 11 of the 15 that were 0.1 eV or more. No measurement tested the segregation energy from the semiconductor's interior, which site is lowest, the barriers themselves, or any value in HSE06 or at the lower density.", "numerical_checks": "In 24 cases at contacts, r²SCAN single points in VASP came within 0.08 eV of our DFT code's for one segregation energy each and any shift, and a finer k-mesh moved those by up to 0.04 eV. A longer search found no lower site for that energy but for a form of Se in Si that only a dense sheet can take. A slab thinner by a fifth moved four dopants' energies at one contact by up to 0.07 eV from the semiconductor's interior and 0.13 eV from the metal's.", "limits": "This is one ordered interface at 0 K, with one dopant atom in each cell. It has no steps, dislocations, vacancies, clusters or second phases, which can dominate a real sample, and nothing tests whether so much of the dopant would dissolve.", "interface": "Calculated figures here are r²SCAN's, unless another method is named. C49-TiSi₂ (space group Cmcm, with a = 3.53, b = 13.52 and c = 3.57 Å before straining) is laid with its (010) face on Si(001), and its [0 0 1] direction along the semiconductor's [1 3 0]. The semiconductor has r²SCAN's own lattice, and the contact is strained to fit it, by −3.4% along that direction and −2.4% across it. That leaves it under a mean compression of 8.3 GPa, which a relaxed film lacks. That stress raises a dopant's energy inside the contact by about 0.26 eV for each 5 Å³ that it adds, and does the opposite for one that shrinks the crystal. This orientation was picked because it fits a small cell, and needn't be the one in which a real film grows. The Si ends in a plane of 4 Si, with 1 bond between those atoms. The next plane has 5 Si, and the one over it 5 Ti. The bonds from the semiconductor to the contact, up to 1.2 times the sum of the covalent radii, are 6 Si–Si of 2.36 to 2.56 Å and 4 Si–Ti of 2.67 to 2.79 Å. The slab has 29 Å of the semiconductor under 17 Å of the contact. The contact's far face is held on the strained crystal's sites, and is bare. Hydrogen closes every bond of the semiconductor's far face. The learned potential PET-MAD searched over where each crystal ends and how the two lie, with single atoms of Ti and Si added or removed, and r²SCAN relaxed 10 of its lowest structures. The lowest of those was taken. Short anneals with that potential then found no lower arrangement of the same atoms, and in r²SCAN another is only 0.10 eV higher. The search may have missed a lower structure, and kept only abrupt ones, so any mixing or further reaction of the two crystals is left out. The structure wasn't compared with a measured one.", "definitions": "The segregation energy is that of the cell with Ge on the lowest site found at the interface, less that with it on the lowest found in one side's interior, both in place of Si. It is negative where the dopant prefers the interface, which reaches from about 3.9 Å under the boundary to 4.7 Å over it. The boundary is the height at which Si, below, meets C49-TiSi₂. The energies in sites count from that lowest site at the interface. Every cell is neutral and has one dopant, so in an interior too the dopants form a sheet. Its carriers can pass to the other side, 1 to 2 nm away, so that reference isn't a bulk crystal's at a set Fermi level. The shift is the doped cell's barrier for electrons less the clean cell's, from the electrostatic potential at the deep atoms of each side, so that it includes any band bending in the first 1 to 2 nm. The barrier for holes changes by as much the other way. A barrier lies between the Fermi level and a band edge of bulk Si, and is negative where the Fermi level is in that band. Ge was also tried in place of Ti or as an interstitial, with DFT only where the potential put that near the lowest. Sites that replace different atoms are compared at the chemical potentials that the crystals Si and TiSi₂ set.", "warnings": ["Some of these results are doubtful; see the notes after them."], "dopant_density_in_1e14_per_cm2": 1.69, "segregation_energy_eV": {"from the interior of Si": {"r2SCAN": -0.15, "HSE06": -0.13}, "from the interior of C49-TiSi₂": {"r2SCAN": -0.49, "HSE06": -0.48}}, "electron_barrier_shift_eV": {"r2SCAN": 0.01, "HSE06": 0.01}, "lowest_site_at_the_interface": {"relaxed_in": "r2SCAN", "place": "the first atomic layer of C49-TiSi₂", "sort": "in place of Si", "height_over_the_boundary_A": 0.9, "neighbours": "4 Ti at 2.49 to 2.66 Å and 1 Si at 2.63 Å", "replaces_atom": 94}, "partition_energy_eV": {"inside C49-TiSi₂ less inside Si": {"r2SCAN": 0.35, "HSE06": 0.35}}, "barriers_eV": {"r2SCAN": {"clean": {"for electrons": 0.4, "for holes": 0.38}, "doped": {"for electrons": 0.41, "for holes": 0.37}}, "HSE06": {"clean": {"for electrons": 0.53, "for holes": 0.62}, "doped": {"for electrons": 0.54, "for holes": 0.61}}}, "at_a_lower_density_in_r2SCAN": {"dopant_density_in_1e14_per_cm2": 0.84, "segregation_energy_eV": {"from the interior of Si": -0.15, "from the interior of C49-TiSi₂": -0.5}, "electron_barrier_shift_eV": 0.01, "neighbours_at_the_interface": "4 Ti at 2.49 to 2.66 Å and 1 Si at 2.62 Å"}, "sites": [{"relaxed_in": "r2SCAN", "place": "the interior of Si", "sort": "in place of Si", "height_over_the_boundary_A": -15.8, "neighbours": "4 Si at 2.39 Å", "replaces_atom": 61, "counts_as_the_interface": false, "energy_eV": {"r2SCAN": 0.15, "HSE06": 0.13}}, {"relaxed_in": "r2SCAN", "place": "the sixth atomic layer of Si", "sort": "in place of Si", "height_over_the_boundary_A": -7.7, "neighbours": "4 Si at 2.39 to 2.40 Å", "replaces_atom": 49, "counts_as_the_interface": false, "energy_eV": {"r2SCAN": 0.15}}, {"relaxed_in": "r2SCAN", "place": "the third atomic layer of Si", "sort": "in place of Si", "height_over_the_boundary_A": -3.5, "neighbours": "4 Si at 2.39 to 2.42 Å", "replaces_atom": 91, "counts_as_the_interface": true, "energy_eV": {"r2SCAN": 0.12, "HSE06": 0.09}, "electron_barrier_shift_eV": {"r2SCAN": -0.01, "HSE06": 0.0}}, {"relaxed_in": "r2SCAN", "place": "the second atomic layer of Si", "sort": "in place of Si", "height_over_the_boundary_A": -2.2, "neighbours": "4 Si at 2.38 to 2.44 Å", "replaces_atom": 86, "counts_as_the_interface": true, "energy_eV": {"r2SCAN": 0.11}, "electron_barrier_shift_eV": {"r2SCAN": -0.02}}, {"relaxed_in": "r2SCAN", "place": "the first atomic layer of Si", "sort": "in place of Si", "height_over_the_boundary_A": -0.8, "neighbours": "4 Si at 2.39 to 2.67 Å and 1 Ti at 2.70 Å", "replaces_atom": 81, "counts_as_the_interface": true, "energy_eV": {"r2SCAN": 0.14}, "electron_barrier_shift_eV": {"r2SCAN": 0.02}}, {"relaxed_in": "r2SCAN", "place": "the first atomic layer of C49-TiSi₂", "sort": "in place of Si", "height_over_the_boundary_A": 0.5, "neighbours": "2 Si at 2.40 Å and 4 Ti at 2.69 to 2.76 Å", "replaces_atom": 88, "counts_as_the_interface": true, "energy_eV": {"r2SCAN": 0.03}, "electron_barrier_shift_eV": {"r2SCAN": 0.0}}, {"relaxed_in": "r2SCAN", "place": "the first atomic layer of C49-TiSi₂", "sort": "in place of Si", "height_over_the_boundary_A": 0.9, "neighbours": "1 Si at 2.43 Å and 4 Ti at 2.53 to 2.60 Å", "replaces_atom": 82, "counts_as_the_interface": true, "energy_eV": {"r2SCAN": 0.03, "HSE06": 0.04}, "electron_barrier_shift_eV": {"r2SCAN": 0.01, "HSE06": 0.0}}, {"relaxed_in": "r2SCAN", "place": "the first atomic layer of C49-TiSi₂", "sort": "in place of Si", "height_over_the_boundary_A": 0.9, "neighbours": "4 Ti at 2.49 to 2.66 Å and 1 Si at 2.63 Å", "replaces_atom": 94, "counts_as_the_interface": true, "energy_eV": {"r2SCAN": 0.0, "HSE06": 0.0}, "electron_barrier_shift_eV": {"r2SCAN": 0.01, "HSE06": 0.01}}, {"relaxed_in": "r2SCAN", "place": "the interior of C49-TiSi₂", "sort": "in place of Si", "height_over_the_boundary_A": 7.9, "neighbours": "2 Si at 2.41 Å and 6 Ti at 2.54 to 2.86 Å", "replaces_atom": 132, "counts_as_the_interface": false, "energy_eV": {"r2SCAN": 0.49, "HSE06": 0.48}}, {"relaxed_in": "r2SCAN", "place": "the interior of C49-TiSi₂", "sort": "in place of Si", "height_over_the_boundary_A": 10.6, "neighbours": "4 Si at 2.47 Å and 4 Ti at 2.66 to 2.67 Å", "replaces_atom": 140, "counts_as_the_interface": false, "energy_eV": {"r2SCAN": 0.55}}], "change_in_an_electrons_potential_energy": {"about": "In r²SCAN, with the dopant on that lowest site: the median over the other atoms in slices of 4 Å, against the deep atoms of Si.", "height_over_the_boundary_A": [-29, -26, -23, -19, -14, -10, -6, -2, 3, 7, 10, 14, 17], "eV": [0.0, 0.0, 0.0, 0.0, 0.0, 0.0, 0.0, 0.0, 0.0, -0.01, -0.01, -0.01, -0.01]}, "structures": {"about": "Cartesian positions in Å, both relaxed in r²SCAN. The doped one has the lowest site at the interface, and began from PET-MAD's relaxed structure. Atoms count from 1.", "cell": [[7.6993, 0.0, 0.0], [0.0, 7.6993, 0.0], [0.0, 0.0, 61.1547]], "boundary_z": 37.22, "held_atoms": [1, 2, 9, 10, 17, 18, 25, 26, 33, 34, 35, 36, 37, 38, 39, 40, 141, 143, 144, 149, 151, 152, 157, 159, 160, 165, 167, 168, 173, 175, 176], "clean": ["Si 3.557 3.854 7.873", "Si 3.905 5.779 9.159", "Si 5.825 1.930 10.520", "Si 5.788 3.855 11.880", "Si 0.014 0.005 13.240", "Si 0.016 1.930 14.601", "Si 1.941 5.780 15.962", "Si 1.941 0.005 17.323", "Si 3.558 0.004 7.873", "Si 3.905 1.929 9.159", "Si 5.825 5.779 10.520", "Si 5.788 0.005 11.880", "Si 0.014 3.855 13.240", "Si 0.016 5.780 14.601", "Si 1.941 1.930 15.962", "Si 1.941 3.856 17.323", "Si 7.406 3.855 7.877", "Si 0.056 5.780 9.162", "Si 1.976 1.930 10.520", "Si 1.939 3.855 11.880", "Si 3.864 0.005 13.241", "Si 3.866 1.930 14.602", "Si 5.791 5.780 15.963", "Si 5.791 0.006 17.325", "Si 7.405 0.005 7.877", "Si 0.055 1.930 9.162", "Si 1.977 5.780 10.520", "Si 1.939 0.005 11.880", "Si 3.864 3.855 13.241", "Si 3.866 5.780 14.602", "Si 5.791 1.930 15.963", "Si 5.791 3.855 17.325", "H 2.084 3.853 7.670", "H 4.124 3.854 6.500", "H 2.085 0.004 7.669", "H 4.125 0.004 6.500", "H 0.270 3.855 6.503", "H 5.932 3.857 7.678", "H 5.931 0.006 7.679", "H 0.269 0.005 6.503", "Si 3.865 3.856 18.685", "Si 3.865 5.781 20.047", "Si 5.790 1.931 21.404", "Si 5.790 3.855 22.765", "Si 0.012 0.007 24.131", "Si 0.013 1.932 25.493", "Si 1.941 5.781 26.832", "Si 1.935 7.697 28.195", "Si 3.852 3.857 29.578", "Si 3.865 0.006 18.685", "Si 3.864 1.931 20.046", "Si 5.791 5.781 21.406", "Si 5.791 0.008 22.765", "Si 0.011 3.855 24.130", "Si 0.007 5.780 25.491", "Si 1.941 1.932 26.847", "Si 1.947 3.865 28.195", "Si 3.840 0.003 29.572", "Si 0.017 3.856 18.685", "Si 0.017 5.780 20.047", "Si 1.941 1.931 21.411", "Si 1.941 3.857 22.774", "Si 3.871 0.007 24.130", "Si 3.869 1.931 25.493", "Si 5.791 5.781 26.871", "Si 5.788 0.012 28.233", "Si 0.042 3.861 29.572", "Si 0.017 0.006 18.685", "Si 0.018 1.931 20.046", "Si 1.941 5.781 21.410", "Si 1.941 0.006 22.774", "Si 3.869 3.856 24.131", "Si 3.875 5.782 25.491", "Si 5.791 1.931 26.862", "Si 5.794 3.851 28.233", "Si 0.031 0.006 29.578", "Si 3.858 5.783 30.941", "Si 5.791 1.932 32.186", "Si 5.746 3.801 33.576", "Si 7.690 7.697 35.047", "Si 0.005 1.911 36.420", "Si 3.450 6.584 38.231", "Si 3.818 1.926 30.931", "Si 5.791 5.782 32.290", "Si 5.836 0.063 33.577", "Si 7.598 3.819 35.003", "Si 7.041 5.776 36.259", "Si 1.941 1.935 37.767", "Si 0.025 5.780 30.941", "Si 1.941 1.932 32.390", "Si 1.907 3.900 33.739", "Si 3.984 0.047 35.004", "Si 3.878 1.955 36.421", "Si 6.501 0.504 38.177", "Si 0.065 1.937 30.931", "Si 1.941 5.782 32.319", "Si 1.975 7.664 33.739", "Si 3.892 3.867 35.048", "Si 4.540 5.789 36.260", "Si 5.080 3.367 38.178", "Ti 1.166 7.320 38.961", "Ti 6.557 0.385 42.940", "Si 1.170 7.319 43.556", "Si 7.329 6.559 40.881", "Si 0.401 1.165 40.927", "Ti 4.208 1.212 38.957", "Ti 1.941 1.936 42.971", "Si 4.256 1.167 43.559", "Si 2.696 0.401 40.921", "Si 3.481 2.706 40.927", "Ti 2.716 4.250 38.961", "Ti 0.389 5.016 42.934", "Si 2.711 4.252 43.556", "Si 1.185 3.470 40.921", "Si 1.941 5.785 40.912", "Ti 7.373 2.658 38.957", "Ti 5.024 3.486 42.940", "Si 7.325 2.704 43.559", "Si 5.790 1.936 40.916", "Si 6.557 4.242 40.883", "Ti 5.791 5.785 38.748", "Ti 3.493 6.555 42.934", "Si 5.790 5.785 43.573", "Si 4.252 5.012 40.881", "Si 5.024 7.328 40.883", "Si 0.433 4.986 38.231", "Ti 2.710 0.396 45.803", "Si 0.400 1.162 45.160", "Ti 5.790 1.936 45.805", "Si 3.481 2.709 45.160", "Ti 4.252 5.016 45.806", "Si 1.941 5.785 45.165", "Ti 1.171 3.476 45.803", "Si 6.561 4.243 45.169", "Ti 7.329 6.555 45.806", "Si 5.020 7.327 45.169", "Ti 0.401 1.166 49.816", "Si 2.710 0.396 50.507", "Si 1.171 7.326 47.814", "Si 1.941 1.936 47.817", "Ti 4.250 1.166 52.649", "Si 1.941 1.936 52.151", "Si 2.711 0.397 54.654", "Si 3.480 2.706 54.655", "Ti 3.481 2.706 49.816", "Si 5.790 1.936 50.507", "Si 4.251 1.166 47.815", "Si 5.020 3.476 47.819", "Ti 7.330 2.706 52.649", "Si 5.020 3.476 52.151", "Si 5.790 1.936 54.654", "Si 6.560 4.246 54.655", "Ti 1.941 5.786 49.816", "Si 4.250 5.016 50.507", "Si 2.710 4.246 47.814", "Si 3.480 6.557 47.819", "Ti 5.790 5.786 52.649", "Si 3.481 6.556 52.150", "Si 4.250 5.016 54.654", "Si 5.020 7.326 54.655", "Ti 6.560 4.246 49.818", "Si 1.171 3.476 50.507", "Si 7.330 2.706 47.815", "Si 0.401 5.015 47.819", "Ti 2.710 4.246 52.649", "Si 0.401 5.016 52.150", "Si 1.171 3.476 54.654", "Si 1.941 5.786 54.655", "Ti 5.021 7.326 49.818", "Si 7.330 6.556 50.507", "Si 5.790 5.786 47.816", "Si 6.561 0.396 47.819", "Ti 1.171 7.326 52.649", "Si 6.560 0.396 52.151", "Si 7.330 6.556 54.654", "Si 0.401 1.166 54.655"], "doped": ["Si 3.557 3.854 7.831", "Si 3.905 5.779 9.116", "Si 5.825 1.932 10.478", "Si 5.789 3.857 11.838", "Si 0.015 0.010 13.199", "Si 0.018 1.935 14.561", "Si 1.943 5.787 15.922", "Si 1.943 0.013 17.284", "Si 3.558 0.004 7.831", "Si 3.905 1.929 9.117", "Si 5.825 5.782 10.478", "Si 5.789 0.008 11.838", "Si 0.015 3.859 13.199", "Si 0.018 5.785 14.561", "Si 1.943 1.937 15.923", "Si 1.943 3.863 17.284", "Si 7.406 3.855 7.835", "Si 0.056 5.780 9.120", "Si 1.976 1.932 10.478", "Si 1.940 3.857 11.838", "Si 3.865 0.010 13.200", "Si 3.868 1.935 14.562", "Si 5.793 5.787 15.924", "Si 5.793 0.013 17.286", "Si 7.405 0.005 7.835", "Si 0.055 1.930 9.119", "Si 1.977 5.782 10.478", "Si 1.940 0.008 11.839", "Si 3.865 3.859 13.200", "Si 3.868 5.785 14.562", "Si 5.793 1.937 15.924", "Si 5.793 3.862 17.286", "H 2.084 3.853 7.627", "H 4.124 3.854 6.457", "H 2.085 0.004 7.627", "H 4.125 0.004 6.458", "H 0.270 3.855 6.461", "H 5.932 3.857 7.636", "H 5.931 0.006 7.637", "H 0.269 0.005 6.460", "Si 3.868 3.864 18.647", "Si 3.868 5.790 20.009", "Si 5.794 1.942 21.367", "Si 5.794 3.866 22.729", "Si 0.016 0.020 24.096", "Si 0.017 1.946 25.457", "Si 1.946 5.797 26.798", "Si 1.940 7.713 28.161", "Si 3.857 3.876 29.546", "Si 3.867 0.015 18.647", "Si 3.867 1.940 20.009", "Si 5.794 5.792 21.369", "Si 5.795 0.019 22.729", "Si 0.015 3.869 24.094", "Si 0.012 5.794 25.456", "Si 1.945 1.948 26.814", "Si 1.952 3.882 28.163", "Si 3.847 0.022 29.536", "Si 0.020 3.865 18.647", "Si 0.020 5.790 20.009", "Si 1.944 1.942 21.374", "Si 1.945 3.868 22.737", "Si 3.875 0.021 24.095", "Si 3.874 1.945 25.458", "Si 5.795 5.797 26.836", "Si 5.793 0.029 28.197", "Si 0.047 3.880 29.541", "Si 0.020 0.015 18.647", "Si 0.021 1.940 20.009", "Si 1.944 5.792 21.373", "Si 1.945 0.017 22.737", "Si 3.873 3.869 24.095", "Si 3.879 5.795 25.455", "Si 5.796 1.949 26.827", "Si 5.799 3.868 28.200", "Si 0.035 0.024 29.544", "Si 3.865 5.805 30.906", "Si 5.797 1.950 32.155", "Si 5.749 3.818 33.545", "Si 7.692 7.727 35.027", "Si 0.020 1.961 36.377", "Si 3.451 6.565 38.210", "Si 3.824 1.944 30.899", "Si 5.794 5.802 32.261", "Si 5.842 0.085 33.550", "Si 7.612 3.852 34.956", "Si 7.052 5.789 36.231", "Si 1.932 1.934 37.753", "Si 0.029 5.800 30.911", "Si 1.947 1.951 32.358", "Si 1.919 3.926 33.696", "Si 3.991 0.072 34.979", "Si 3.864 1.982 36.399", "Ge 6.495 0.474 38.164", "Si 0.070 1.955 30.898", "Si 1.950 5.810 32.284", "Si 1.979 7.686 33.715", "Si 3.895 3.890 35.017", "Si 4.544 5.810 36.230", "Si 5.069 3.356 38.152", "Ti 1.182 7.311 38.957", "Ti 6.552 0.381 42.932", "Si 1.165 7.314 43.553", "Si 7.326 6.551 40.877", "Si 0.396 1.161 40.920", "Ti 4.182 1.210 38.947", "Ti 1.935 1.931 42.967", "Si 4.251 1.162 43.556", "Si 2.692 0.395 40.921", "Si 3.473 2.700 40.924", "Ti 2.709 4.242 38.960", "Ti 0.384 5.011 42.932", "Si 2.707 4.246 43.553", "Si 1.179 3.466 40.916", "Si 1.938 5.779 40.910", "Ti 7.369 2.668 38.940", "Ti 5.019 3.480 42.937", "Si 7.321 2.699 43.556", "Si 5.782 1.930 40.908", "Si 6.552 4.235 40.880", "Ti 5.781 5.752 38.744", "Ti 3.488 6.549 42.934", "Si 5.786 5.781 43.570", "Si 4.248 5.002 40.880", "Si 5.017 7.319 40.877", "Si 0.433 4.989 38.207", "Ti 2.707 0.392 45.801", "Si 0.397 1.158 45.158", "Ti 5.787 1.932 45.803", "Si 3.478 2.705 45.158", "Ti 4.249 5.012 45.804", "Si 1.937 5.781 45.162", "Ti 1.168 3.472 45.801", "Si 6.558 4.239 45.167", "Ti 7.325 6.551 45.804", "Si 5.016 7.323 45.167", "Ti 0.399 1.165 49.815", "Si 2.709 0.395 50.505", "Si 1.168 7.323 47.813", "Si 1.938 1.933 47.816", "Ti 4.250 1.166 52.649", "Si 1.940 1.936 52.149", "Si 2.711 0.397 54.654", "Si 3.480 2.706 54.655", "Ti 3.479 2.704 49.815", "Si 5.789 1.935 50.506", "Si 4.249 1.164 47.814", "Si 5.018 3.473 47.818", "Ti 7.330 2.706 52.649", "Si 5.020 3.476 52.150", "Si 5.790 1.936 54.654", "Si 6.560 4.246 54.655", "Ti 1.939 5.784 49.815", "Si 4.249 5.014 50.505", "Si 2.708 4.243 47.813", "Si 3.478 6.554 47.817", "Ti 5.790 5.786 52.649", "Si 3.480 6.555 52.149", "Si 4.250 5.016 54.654", "Si 5.020 7.326 54.655", "Ti 6.558 4.244 49.817", "Si 1.170 3.475 50.505", "Si 7.327 2.703 47.814", "Si 0.399 5.012 47.817", "Ti 2.710 4.246 52.649", "Si 0.400 5.016 52.149", "Si 1.171 3.476 54.654", "Si 1.941 5.786 54.655", "Ti 5.019 7.324 49.817", "Si 7.329 6.555 50.505", "Si 5.788 5.783 47.815", "Si 6.558 0.393 47.818", "Ti 1.171 7.326 52.649", "Si 6.560 0.396 52.150", "Si 7.330 6.556 54.654", "Si 0.401 1.166 54.655"]}, "notes_on_the_results": {"warnings": ["In r²SCAN the fit leaves C49-TiSi₂ under a mean pressure of 8.3 GPa, which can move a misfitting dopant's energy there by tenths of an eV from a relaxed film's."]}, "run_times": ["r²SCAN relaxation in our DFT code, 28 runs (176 to 352 atoms): 179 to 685 s each on 16 vCPUs (AMD EPYC).", "search of the dopant's sites with the learned potential PET-MAD (176 atoms): 629 s on 16 vCPUs (Intel Xeon).", "r²SCAN single point in our DFT code, 28 runs (2 to 352 atoms): 3 to 833 s each on 16 vCPUs (AMD EPYC, Intel Xeon).", "HSE06 single point in our DFT code, 6 runs (176 atoms): 309 to 955 s each on 60 vCPUs (AMD EPYC, Intel Xeon).", "HSE06 single point in our DFT code, 6 runs (176 atoms): 311 to 633 s each on 32 vCPUs (AMD EPYC).", "r²SCAN single point in our DFT code, 3 runs (352 atoms): 333 to 405 s each on 32 vCPUs (AMD EPYC).", "r²SCAN band edges of a bulk crystal in our DFT code, 2 runs (2 atoms): 5 s each on 16 vCPUs (AMD EPYC).", "HSE06 band edges of a bulk crystal in our DFT code (2 atoms): 7 s on 16 vCPUs (AMD EPYC)."]}